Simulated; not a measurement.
{"formula": "RbUO3I", "space_group": "P2_1/m", "property": "relaxed structure and formation energy", "method": {"name": "r²SCAN+rVV10", "program": "dft", "known_error": "On compounds of Pa to Cm in our tests, with or without rVV10, it missed over 50 measured formation enthalpies by 0.07 to 0.08 eV per atom and 147 volumes by 2.2% on average. Its competing phases and elements may have used any of our builds. Put on one zero, their energies agreed within 0.13 meV per atom in nine of ten, but about one magnetic run in fifty ended in another state."}, "notes": ["A learned potential took the relaxation's first steps, and DFT finished it. No distortion of lower symmetry was looked for, except any that an order of spins or orbitals brings, so the crystal may be unstable against one.", "The values with spin–orbit coupling rest on a further run, with no atom moved. All the others leave it out. With Pa to Cm we haven't tested the coupling's effect on the formation energy against measurement, and it can differ much between functionals and between programs.", "The hull is built from a list of measured and predicted phases of these elements, in the same method. Most of those were relaxed by a learned potential and then loosely by DFT, which in a few left the potential's cell as it was.", "In our tests the cohesive energies of Th to Cm missed by up to 1 eV per atom.", "A label such as O1 counts that element's sites, in the structure's order.", "The formation energy is relative to bcc Rb, α-U, O₂ molecules and solid I₂.", "Our list of phases has no other structure of this formula, so none was compared.", "Uranium has no stable isotope, so this crystal is radioactive.", "Where empty 5f levels set the gap, that in r²SCAN+rVV10 can be far narrower than a hybrid functional's, and we haven't tested it against measurement.", "With spin–orbit coupling a gap in r²SCAN+rVV10 is usually too narrow, so it needn't be nearer the real one than the gap without."], "structure": {"cell": {"a": 7.263, "b": 4.215, "c": 9.331, "beta": 102.5}, "sites": [["Rb", "2e", 0.1204, 0.25, 0.219], ["U", "2e", 0.4026, 0.25, 0.841], ["O", "2e", 0.1668, 0.25, 0.8816], ["O", "2e", 0.545, 0.25, 0.0807], ["O", "2e", 0.6316, 0.25, 0.793], ["I", "2e", 0.7401, 0.25, 0.4294]], "relaxed_in": "r²SCAN+rVV10", "before_relaxation": {"source": "a calculated one, made by putting other elements into a structure from the Materials Project or the Crystallography Open Database and relaxing it with the learned potential PET-OMat", "space_group": "P2_1/m", "cell": {"a": 7.519, "b": 4.223, "c": 9.769, "beta": 102.76}, "sites": [["Rb", "2e", 0.1197, 0.25, 0.2233], ["U", "2e", 0.4069, 0.25, 0.8459], ["O", "2e", 0.173, 0.25, 0.8791], ["O", "2e", 0.5434, 0.25, 0.0769], ["O", "2e", 0.6295, 0.25, 0.7955], ["I", "2e", 0.7384, 0.25, 0.4146]]}}, "values": {"formation_energy_eV_per_atom": -2.748, "energy_above_hull_meV_per_atom": 0, "cohesive_energy_eV_per_atom": 5.55, "band_gap_eV": 1.55, "gap_is_direct": true, "least_direct_gap_eV": 1.55, "density_g_per_cm3": 5.93, "volume_Å3_per_atom": 23.24, "magnetic_order": "none", "formation_energy_with_spin_orbit_eV_per_atom": -2.769, "band_gap_with_spin_orbit_eV": 1.12, "least_direct_gap_with_spin_orbit_eV": 1.12, "dimensions_of_bonding": 3, "is_polar": false, "nearest_neighbours_Å": {"U–O": 1.81, "Rb–O": 2.79, "O–I": 3.26}, "neighbours": {"Rb": "6 O at 2.79 to 3.59 Å and 3 I (1 at 3.72 and 2 at 3.85 Å) [1 more O at 4.10 Å]", "U": "5 O (2 at 1.81 to 1.83 and 3 at 2.24 to 2.25 Å, the nearest two 178° apart) and 2 I at 3.28 Å [distorted UO₅I₂ pentagonal bipyramid]", "O1": "1 U at 1.83 Å and 3 Rb (2 at 2.97 and 1 at 3.24 Å)", "O2": "3 U (2 at 2.24 and 1 at 2.25 Å)", "O3": "1 U at 1.81 Å and 2 Rb at 2.79 Å", "I": "1 O at 3.26 Å, 2 U at 3.28 Å and 3 Rb (1 at 3.72 and 2 at 3.85 Å)"}, "shortest_distances_of_other_pairs_Å": {"U–U": 3.67}, "lowest_mixture_of_other_formulas": [{"formula": "Rb2U2O7", "space_group": "Imma", "share_of_atoms": 0.399, "formation_energy_eV_per_atom": -3.082, "structure_is_by_analogy": true}, {"formula": "U13O34", "space_group": "Amm2", "share_of_atoms": 0.341, "formation_energy_eV_per_atom": -3.469, "structure_is_from": "the Materials Project"}, {"formula": "RbI3", "space_group": "Pnma", "share_of_atoms": 0.145, "formation_energy_eV_per_atom": -0.905, "structure_is_from": "the Materials Project"}, {"formula": "RbI", "space_group": "Fm-3m", "share_of_atoms": 0.116, "formation_energy_eV_per_atom": -1.71, "structure_is_from": "the Materials Project"}], "energy_above_that_mixture_meV_per_atom": -9}, "notes_on_the_results": {"notes": ["Through its 5 O and 2 I, U shares edges with 4 U. That count leaves out Rb.", "The Rb₂U₂O₇ in the mixture lies 13 meV per atom below a measured form, which is in space group P2_1/c (COD 1529012).", "No moments survive from a start with parallel spins.", "The band gap is direct, at Γ. The conduction bands are as low at the zone-boundary point k = (0.5, 0, −0.5), to within 0.01 eV. Here k is in the reciprocal axes of the conventional cell."]}, "run_times": {"relaxation_and_ground_state": ["The learned potential PET-OMat, first guess at the structure, which DFT may not use (12 atoms): 9 s on 4 vCPUs (Intel Xeon).", "r²SCAN+rVV10 single point, 2 runs (12 atoms): 20 s (36 k-points, spin-polarised) and 27 s (24 k-points) on 4 vCPUs (Intel Xeon).", "r²SCAN+rVV10 single point (12 atoms, 140 k-points): 10 s on 16 vCPUs (Intel Xeon).", "r²SCAN+rVV10 relaxation (12 atoms, 36 k-points, 9 steps): 57 s on 16 vCPUs (Intel Xeon).", "r²SCAN+rVV10 single point with band energies (12 atoms, 36 k-points, bands at 92 k-points): 11 s on 16 vCPUs (Intel Xeon).", "r²SCAN+rVV10 single point with band energies (12 atoms, 36 k-points, bands at 21 k-points): 41 s on 4 vCPUs (Intel Xeon).", "r²SCAN+rVV10+SOC single point with band energies, 2 runs (12 atoms, 24 k-points): 10 s (with a search for the band edges over many further k-points) and 11 s (bands at 13 k-points) on 16 vCPUs (Intel Xeon).", "Together these used 33 vCPU-minutes."]}}